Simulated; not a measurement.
{"formula": "ScPd3", "space_group": "P6_3/mmc", "property": "plasma frequency and Fermi velocity", "method": {"name": "r²SCAN", "program": "The DFT code and BoltzTraP2 26.3.1", "known_error": "In our tests on 28 metals, its plasma frequencies missed the measured ones by 13% in the median and were mostly too high, most of all in the magnets Fe and FeSn, at 1.7 and 2.6 times the measured."}, "notes": ["BoltzTraP2 interpolated the bands from 5800 irreducible k-points. The sums over the Fermi surface are at 300 K, without spin–orbit coupling. The plasma frequency is Drude's, unscreened. All electrons are taken to have one mean free path λ, which isn't calculated. Correlations that make electrons heavier are left out."], "structure": {"cell": {"a": 5.675, "c": 4.53}, "sites": [["Sc", "2c", "1/3", "2/3", 0.25], ["Pd", "6h", 0.8341, 0.6682, 0.25]], "relaxed_in": "r²SCAN", "starting_structure": "a calculated one from the Alexandria database"}, "values": {"plasma_frequency_eV": 3.57, "rms_fermi_velocity_1e5_m_per_s": 4.98, "resistivity_times_mean_free_path_1e-16_ohm_m2": 21.6, "lowest_plasma_frequency_eV": 3.4, "highest_plasma_frequency_eV": 3.89, "resistivity_times_mean_free_path_along_best_axis_1e-16_ohm_m2": 15.7, "resistivity_times_mean_free_path_along_worst_axis_1e-16_ohm_m2": 26.5}, "ground_state": {"method": "r²SCAN", "program": "dft", "energy_above_hull_meV_per_atom": 20, "magnetic_order": "none"}, "notes_on_the_results": {"notes": ["The plasma frequency is 3.40 eV in the ab plane and 3.89 along c, with a root mean square of 3.57. On their own k-mesh, these sums have 0.31 states per eV and atom at the Fermi level.", "The resistivity times λ is 26.5 × 10⁻¹⁶ Ω m² in the ab plane and 15.7 along c, with a harmonic mean of 21.6.", "The remaining notes are on the crystal's structure and ground state.", "The crystal lies 20 meV per atom above another structure of this formula, a measured one (COD 1523568) in space group Pm-3m."]}, "run_times": {"this_property": ["r²SCAN single point with band energies, 2 runs (8 atoms, 441 k-points): 9 s (bands at 60 k-points) and 11 s (bands at 152 k-points) on 4 vCPUs (AMD EPYC).", "r²SCAN single point with band energies, 14 runs (8 atoms, 441 k-points): from 6 s (bands at 330 k-points) to 27 s (bands at 1,160 k-points) on 16 vCPUs, summing to 3.2 min.", "BoltzTraP2, band interpolation and Boltzmann transport, 5 runs (8 atoms, 6 bands): from 7 s (60 irreducible k-points) to 45 s (2,142 irreducible k-points) on 4 vCPUs, summing to 82 s.", "BoltzTraP2, band interpolation and Boltzmann transport (8 atoms, 6 bands, 5,800 irreducible k-points): 3.4 min on 32 vCPUs (AMD EPYC).", "Together these used 2.8 vCPU-hours."]}}